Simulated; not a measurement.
{"formula": "K2WF6", "space_group": "P4_2/mnm", "property": "magnetic ground state among collinear orders", "method": {"name": "r²SCAN+U (U = 3 eV on W)", "program": "dft", "known_error": "On oxides and halides with a U in our tests, it told rightly whether a magnet has a net moment or is an antiferromagnet in 158 of 184, missed measured ordered moments by 0.3 μB on average, and gave an order to 10 of 11 that really have none. Its competing phases and elements may have used any of our builds. Put on one zero, their energies agreed within 0.13 meV per atom in nine of ten, but about one magnetic run in fifty ended in another state."}, "notes": ["The moments are spins alone, and a site's is that within a sphere whose radius is about 0.4 of its atom's shortest bond. That holds only a third to three quarters of a 4d or 5d ion's spin.", "A label such as F2 counts that element's sites, in the structure's order.", "The values with spin–orbit coupling rest on a further run, with no atom moved and the spins started along c. All the others leave it out.", "The gap in r²SCAN+U may be too narrow, but a U on Mo or W can also open a gap in a crystal that is really a metal.", "The magnetic orders were compared without spin–orbit coupling, which is strong on W, and can change which is lowest."], "caution": "Some of these results are doubtful; see the notes after them.", "values": {"magnetic_order": "ferromagnetic", "kind_of_order_is_decided_in_this_method": false, "net_moment_μB_per_formula_unit": 2.0, "magnetisation_T": 0.14, "site_moments_μB": {"W": 0.93, "F2": 0.03}, "with_spin_orbit": {"sizes_of_spin_moments_μB": {"W": 0.9}, "net_spin_moment_μB_per_formula_unit": 1.94}, "without_it_on_the_same_k_points": {"sizes_of_spin_moments_μB": {"W": 0.93}, "net_spin_moment_μB_per_formula_unit": 2.0}, "list_of_orders": [{"order": "parallel spins", "energy_meV_per_magnetic_atom": 0}, {"order": "spins opposed in none of the W–W pairs at 5.45 Å and half at 6.90 Å", "energy_meV_per_magnetic_atom": 0.0}, {"order": "spins opposed in none of the W–W pairs at 5.45 Å and all at 6.90 Å", "energy_meV_per_magnetic_atom": 0.0}, {"order": "spins opposed in half of the W–W pairs at 5.45 Å and half at 6.90 Å", "energy_meV_per_magnetic_atom": 0.1}, {"order": "spins opposed in all of the W–W pairs at 5.45 Å and half at 6.90 Å", "energy_meV_per_magnetic_atom": 0.2}]}, "structure": {"cell": {"a": 5.451, "c": 11.444}, "sites": [["K", "4e", 0, 0, 0.3364], ["W", "2a", 0, 0, 0], ["F", "4f", 0.2543, 0.2543, 0], ["F", "8j", 0.3324, 0.3324, 0.3673]], "relaxed_in": "r²SCAN+U (U = 3 eV on W)", "starting_structure": "a calculated one from the Alexandria database"}, "ground_state": {"method": "r²SCAN+U", "program": "dft", "energy_above_hull_meV_per_atom": 10}, "notes_on_the_results": {"notes": ["By their coarse meshes of k-points, the list's energies can be several meV off.", "The lowest orders that were compared lie within 1 meV per magnetic atom of each other, so in this method the crystal would order only below about 10 K, if at all, unless other pairs of spins couple more strongly.", "The lowest calculated mixture of competing phases rests on the fitted energy of W, with which that metal's compounds are usually off by 0.1 eV for each of its atoms, and seldom by over 0.3. Alloys and other metal-rich compounds of W are left out in r²SCAN+U, and one of them might lower the mixture.", "The magnetic order is undecided, since the lowest states are too close to rank with confidence. One of them has opposed spins and no net moment, and the values are for another.", "This is the lowest state found from six collinear starts. The list's distances and energies, per W, are from rougher runs with fewer k-points, on the structure relaxed from parallel spins. With the full k-points, and relaxed only where that promised a gain, the best other state (spins opposed in none of the pairs at 5.45 Å and all at 6.90 Å) lies within 0.1 meV per W of it. An order that turns over less often, as with two layers up and two down, or unevenly, as with one spin in four, lies closer to parallel spins, at 0.0 meV per W with the full k-points, but isn't counted as the best other state. In the rougher runs, an opposed order at +0.2 meV per W has a gap in r²SCAN+U that is 0.06 eV wider than parallel spins'. The list leaves out the state without moments, which lies at +1389.", "The electrons with a U may settle in several states, and this is the lowest that a search found in this cell."]}}